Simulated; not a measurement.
{"formula": "Ti2Ir5GaB2", "space_group": "P4/mbm", "property": "relaxed structure and formation energy", "method": {"name": "r²SCAN", "program": "our DFT code", "known_error": "On alloys and other crystals with few anions or none in our tests, it missed measured formation enthalpies by 0.05 eV per atom and volumes by 1.5% on average. Its competing phases and elements may have used any of our builds. Put on one zero, their energies agreed within 0.13 meV per atom in nine of ten, but about one magnetic run in fifty ended in another state."}, "notes": ["A learned potential took the relaxation's first steps, and DFT finished it. No distortion of lower symmetry was looked for, except any that an order of spins or orbitals brings, so the crystal may be unstable against one.", "The values with spin–orbit coupling rest on a further run, with no atom moved and the spins started along c. All the others leave it out. In our tests on six compounds, our DFT code and VASP differed by 0.01 eV per atom on average in the coupling's effect on the formation energy.", "The hull is built from a list of measured and predicted phases of these elements, in the same method. Most of those were relaxed by a learned potential and then loosely by DFT, which in a few left the potential's cell as it was.", "In our tests the cohesive energies of 22 transition metals missed by 0.4 eV per atom on average, and a compound carries its elements' errors in proportion.", "The states at the Fermi level are averaged over about 0.1 eV.", "A label such as Ir1 counts that element's sites, in the structure's order.", "Our list of phases has no other structure of this formula, so none was compared."], "caution": "Some of these results are doubtful; see the notes after them.", "structure": {"cell": {"a": 9.142, "c": 3.079}, "sites": [["Ti", "4g", 0.1754, 0.6754, 0], ["Ir", "2c", 0, 0.5, 0.5], ["Ir", "8j", 0.0719, 0.2148, 0.5], ["Ga", "2a", 0, 0, 0], ["B", "4g", 0.3752, 0.8752, 0]], "relaxed_in": "r²SCAN", "before_relaxation": {"source": "a calculated one from the Alexandria database", "space_group": "P4/mbm", "cell": {"a": 9.183, "c": 3.117}, "sites": [["Ti", "4g", 0.1749, 0.6749, 0], ["Ir", "2c", 0, 0.5, 0.5], ["Ir", "8j", 0.0722, 0.2148, 0.5], ["Ga", "2a", 0, 0, 0], ["B", "4g", 0.3749, 0.8749, 0]]}}, "values": {"formation_energy_eV_per_atom": -0.725, "energy_above_hull_meV_per_atom": 48, "cohesive_energy_eV_per_atom": 6.75, "band_gap_eV": 0.0, "states_at_fermi_level_per_eV_per_atom": 0.36, "unenhanced_sommerfeld_coefficient_mJ_per_K2_per_mol_of_atoms": 0.86, "density_g_per_cm3": 14.82, "volume_Å3_per_atom": 12.87, "magnetic_order": "antiferromagnetic", "kind_of_order_is_decided_in_this_method": true, "net_moment_μB_per_formula_unit": 0.0, "formation_energy_with_spin_orbit_eV_per_atom": -0.703, "band_gap_with_spin_orbit_eV": 0.0, "states_at_fermi_level_with_spin_orbit_per_eV_per_atom": 0.38, "dimensions_of_bonding": 3, "is_polar": false, "nearest_neighbours_Å": {"Ir–B": 2.18, "Ir–Ga": 2.58, "Ti–B": 2.58}, "neighbours": {"Ti": "3 B (1 at 2.58 and 2 at 2.78 Å), 10 Ir (2 at 2.74, 4 at 2.80 and 4 at 2.91 Å) and 2 Ti at 3.08 Å", "Ir1": "4 B at 2.23 Å, 6 Ir (4 at 2.69 and 2 at 3.08 Å) and 4 Ti at 2.74 Å", "Ir2": "2 B at 2.18 Å (90° apart), 2 Ga at 2.58 Å, 6 Ir at 2.69 to 3.08 Å and 4 Ti (2 at 2.80 and 2 at 2.91 Å)", "Ga": "8 Ir at 2.58 Å [cube]", "B": "6 Ir (4 at 2.18 and 2 at 2.23 Å) and 3 Ti (1 at 2.58 and 2 at 2.78 Å)"}, "shortest_distances_of_other_pairs_Å": {"Ga–Ga": 3.08, "Ti–Ga": 3.37}, "lowest_mixture_of_other_formulas": [{"formula": "Ti4Ir12B", "space_group": "P4/mmm", "share_of_atoms": 0.553, "formation_energy_eV_per_atom": -0.791, "structure_is_from": "our own calculations"}, {"formula": "TiB2", "space_group": "P6/mmm", "share_of_atoms": 0.21, "formation_energy_eV_per_atom": -1.115, "structure_is_from": "the Materials Project"}, {"formula": "Ir3Ga5", "space_group": "P-4n2", "share_of_atoms": 0.127, "formation_energy_eV_per_atom": -0.517, "structure_is_from": "the Materials Project"}, {"formula": "Ir9Ga3B4", "space_group": "P-62c", "share_of_atoms": 0.111, "formation_energy_eV_per_atom": -0.336, "structure_is_by_analogy": true}], "energy_above_that_mixture_meV_per_atom": 48}, "notes_on_the_results": {"notes": ["The formation energy is relative to ω-Ti (lower in r²SCAN than its usual form), fcc Ir, α-Ga and α-rhombohedral B.", "DFT often gives a metal weak moments that the real one lacks, so this one's may not be real."]}, "run_times": {"relaxation_and_ground_state": ["The learned potential PET-MAD, first guess at the structure, which DFT may not use (20 atoms): 9 s on 4 vCPUs (AMD EPYC).", "Our DFT code, r²SCAN single point, 4 runs (20 atoms): from 18 s (126 k-points, light settings) to 43 s (128 k-points, spin-polarised, light settings) on 4 vCPUs (Intel Xeon), summing to 2.1 min.", "Our DFT code, r²SCAN single point, 11 runs (spin-polarised): from 6 s (20 atoms, 126 k-points, light settings) to 1.7 min (20 atoms, 352 k-points) on 16 vCPUs, summing to 7.8 min.", "Our DFT code, r²SCAN relaxation, 4 runs (20 atoms, spin-polarised): from 43 s (144 k-points, 5 steps) to 3.0 min (352 k-points, 4 steps) on 16 vCPUs (Intel Xeon), summing to 7.0 min.", "Our DFT code, r²SCAN single point, 4 runs (40 atoms, spin-polarised, light settings): from 1.8 min to 3.0 min (both of those: 72 k-points) on 16 vCPUs (Intel Xeon), summing to 9.5 min.", "Our DFT code, r²SCAN single point with band energies (20 atoms, 352 k-points, bands at 174 k-points, spin-polarised): 3.5 min on 16 vCPUs (Intel Xeon).", "Our DFT code, r²SCAN single point with density of states (20 atoms, 108 k-points, 864-point k-mesh for the density of states, spin-polarised): 38 s on 16 vCPUs (AMD EPYC).", "Our DFT code, r²SCAN+SOC single point with density of states (20 atoms, 108 k-points, 864-point k-mesh for the density of states): 4.2 min on 16 vCPUs (Intel Xeon).", "Together these used 8.9 vCPU-hours."]}}